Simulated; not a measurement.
{"formula": "DyCr4Al8", "space_group": "I4/mmm", "property": "surface energy and work function", "of": {"face": "(1 0 0)", "terminations": ["Al, with Al at 0.67 Å and 4 Cr at 0.89 Å beneath it as cut", "DyAl4, with Al at 1.36 Å beneath it as cut"]}, "method": {"name": "r²SCAN on a slab", "program": "our DFT code", "known_error": "In our r²SCAN tests on four faces of Fe and Ni, work functions were 0.25 to 1.0 eV too low, and Fe's mean surface energy matched measurement; other magnets' are untested."}, "notes": ["The slab was started in the crystal's magnetic order, and no other was tried at the face.", "The surface stress is rough: in our test on one face of a metal, it went from 0.8 to 1.9 N/m with the mesh and the thickness.", "The moments are sizes, for each element's outermost atoms, however deep those lie. Each is within a sphere whose radius is about 0.4 of its atom's shortest bond, so a change in that bond at the face changes the value by that alone.", "The cut breaks 23.5 Al–Al (2.73 to 3.23 Å), 17.1 Cr–Al (2.61 to 2.75 Å), 8.6 Dy–Cr (3.44 Å) and 6.4 Dy–Al (3.14 to 3.29 Å) bonds per nm², for the two new faces together.", "The slab's two sides differ, so its energy and stress are their means, and any pair of numbers is in the order of the terminations.", "The slab is bare and stoichiometric. A learned potential (PET-OMat) chose its cut and starting positions, from which r²SCAN relaxed it, with its middle held. A reconstruction may have been missed, and no other thickness was tried.", "The remaining notes are on the crystal's structure and ground state.", "Dy is calculated as trivalent, with its 4f electrons held in the core, so their moment and levels are left out. Its PAW file is pslibrary's, regenerated with an added f projector that was set by agreement with VASP.", "r²SCAN can give a metal moments that are too large, or that the real one lacks, and can choose the wrong order."], "values": {"mean_surface_energy_J_per_m2": 1.5, "work_function_eV": [4.57, 4.29], "mean_tensile_surface_stress_averaged_over_directions_N_per_m": 0.9, "outer_atoms_move_out_from_slab_middle_A": [{"Al": -0.09}, {"Dy": -0.1, "Al": 0.04}], "moment_within_spheres_of_topmost_atoms_μB": [{"Cr": 3.17}, {"Cr": 2.88}], "their_moment_within_spheres_in_the_crystal_μB": [{"Cr": 2.89}, {"Cr": 2.89}]}, "structure": {"cell": {"a": 9.006, "c": 5.187}, "sites": [["Dy", "2a", 0, 0, 0], ["Cr", "8f", 0.25, 0.25, 0.25], ["Al", "8i", 0.3485, 0, 0], ["Al", "8j", 0.2747, 0.5, 0]], "relaxed_in": "r²SCAN", "starting_structure": "a calculated one from the Materials Project", "slab": {"atoms": 52, "thickness_A": 18.0, "surface_cell": {"a": 5.19, "b": 9.01, "gamma": 90.0}}}, "ground_state": {"method": "r²SCAN", "program": "our DFT code", "energy_above_hull_meV_per_atom": 0, "magnetic_order_without_4f_moments": "antiferromagnetic"}, "run_times": {"this_property": ["The learned potential PET-OMat, first guess at the structure, which DFT may not use (26 atoms): 7 s on 4 vCPUs (AMD EPYC).", "The learned potential PET-OMat, screening and relaxations of candidate slabs, 4 runs: from 43 s (at most 96 atoms, 1 face) to 2.6 min (at most 200 atoms, 6 faces) on 16 vCPUs, summing to 5.7 min.", "Our DFT code, r²SCAN relaxation in a fixed cell, 5 runs (spin-polarised, cell with vacuum): from 2.0 min (52 atoms, 21 k-points, 7 steps) to 4.8 min (78 atoms, 16 k-points, 6 steps) on 16 vCPUs (Intel Xeon), summing to 18 min.", "Our DFT code, r²SCAN single point, 8 runs (spin-polarised): from 2.2 min (52 atoms, 55 k-points, cell with vacuum) to 9.4 min (78 atoms, 36 k-points, cell with vacuum) on 16 vCPUs, summing to 39 min.", "Together these used 17 vCPU-hours.", "These runs were for 5 cuts of its faces together."]}}